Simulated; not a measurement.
{"formula": "La2Rh2Pd", "space_group": "Immm", "property": "orbital make-up of the electronic states", "method": {"name": "r²SCAN, with Löwdin's projections of the states", "program": "our DFT code", "known_error": "In our tests on 61 crystals, our DFT code and VASP agreed within 0.05 eV on a centre and 1 point on a share nine times in ten, but another choice of orbitals often changes a share by 10 to 60% of itself, and typically moves a centre by 0.1 eV, or by 0.3 for an early metal's d and 0.7 for a metal's p."}, "notes": ["Our DFT code projects the states on free atoms' orbitals, made orthogonal by Löwdin's method, and our own script averages over energy, so counts and shares are approximate.", "A shell's centre is the mean energy of the middle 80% of its filled states, over all its element's atoms, and its marks are the means around their 10% and 90% points. Its count includes its share of the bonds, so a formally empty shell has one too.", "Energies are from the Fermi level, and states are counted down to −12 eV, or −17 for La 5d. A shell may have gaps between its marks, so its centre is a mean and needn't be a level. Weight in a distant band can pull a mark far out, and the centre too.", "Densities of states are of both spins, and are converged to about 5%, except beside narrow peaks and in dips. Those at the Fermi level are averaged over about 0.1 eV, so beside a steep edge they take in its tail.", "The rest of the states lies in shells that aren't named, such as most elements' outer s, or in no orbital, as between the atoms. Most metals' empty p shells aren't projected on, so their neighbours' counts and shares take in part of that weight.", "The d shell of La is wide enough to take in part of the neighbours' states, so its weight in the filled states and at the Fermi level can be too high.", "The f shell of La is empty in the free atom, so its count is mixed in from other states, and its weight in the filled states and at the Fermi level depends much on the projection."], "structure": {"cell": {"a": 4.634, "b": 5.699, "c": 8.18}, "sites": [["La", "4i", 0, 0, 0.2935], ["Rh", "4g", 0, 0.2584, 0], ["Pd", "2b", 0, 0.5, 0.5]], "relaxed_in": "r²SCAN", "starting_structure": "a calculated one from the Alexandria database"}, "values": {"filled_shells": {"La 5d": {"electrons_per_atom": 2.1, "centre_eV": -2.45, "lower_mark_eV": -4.0, "upper_mark_eV": -0.6}, "La 4f": {"electrons_per_atom": 0.2, "centre_eV": -1.93, "lower_mark_eV": -3.5, "upper_mark_eV": -0.6}, "Rh 4d": {"electrons_per_atom": 8.3, "centre_eV": -2.21, "lower_mark_eV": -3.7, "upper_mark_eV": -0.9}, "Pd 4d": {"electrons_per_atom": 9.3, "centre_eV": -2.86, "lower_mark_eV": -3.9, "upper_mark_eV": -1.3}}, "states_at_the_fermi_level_per_eV_per_atom": 0.34, "mean_states_per_eV_per_atom_in_ranges_from_the_fermi_level": {"−1.5 to 0 eV": 1.02, "−0.3 to 0 eV": 0.68, "0 to 0.3 eV": 0.26, "0 to 1.5 eV": 0.7}, "shares_at_the_fermi_level_percent": {"Rh 4d": 41, "La 5d": 27, "Pd 4d": 18, "La 4f": 2, "the rest": 12}, "states_at_the_fermi_level_per_eV_per_atom_of_its_element": {"La 5d": 0.23, "La 4f": 0.021, "Rh 4d": 0.35, "Pd 4d": 0.31}}, "ground_state": {"method": "r²SCAN", "program": "our DFT code", "energy_above_hull_meV_per_atom": 39, "magnetic_order": "none"}, "notes_on_the_results": {"notes": ["Within 1.5 eV of the Fermi level the density of states, per eV and atom and averaged over about 0.1 eV, is highest (2.19) at −1.30 eV. Within 1.5 eV of the Fermi level it is lowest (0.24) at +0.10 eV."]}, "run_times": {"this_property": ["Our DFT code, r²SCAN single point with density of states (5 atoms, 10×10×10 k-mesh, 18×18×18 k-mesh for the density of states): 24 s on 16 vCPUs (AMD EPYC)."]}}